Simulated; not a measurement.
{"formula": "Ba2Ni2ClF7", "space_group": "P2_1/m", "property": "surface energy and band edges", "of": {"face": "(0 0 1)", "termination": "Cl, with Ba at 0.48 Å beneath it as cut"}, "method": {"name": "r²SCAN+U (U = 2.4 eV on Ni) on a slab, with HSE06 for the band edges that are marked so", "program": "dft", "known_error": "Magnets with a gap are untested, and on ten faces of other crystals ionisation energies were on average 0.8 eV too low in r²SCAN and 0.4 eV off in HSE06, and up to 1.7 and 1.1 too low. No slab in those tests had a U."}, "notes": ["The slab was started in the crystal's magnetic order, and no other was tried at the face.", "The band edges are the crystal's own, and leave out the face's states in the gap.", "The moments are sizes, for each element's outermost atoms, however deep those lie. Each is within a sphere whose radius is about 0.4 of its atom's shortest bond, so a change in that bond at the face changes the value by that alone.", "The cut breaks 9.1 Ba–F (2.67 Å), 4.5 Ba–Cl (3.30 Å) and 4.5 Ni–Cl (2.49 Å) bonds per nm², for the two new faces together.", "With a U, the d or f electrons at a face may have several states, and no other was sought.", "The slab is bare and stoichiometric. A learned potential (PET-OMat) chose its cut and starting positions, from which r²SCAN+U relaxed it, with its middle held. A reconstruction may have been missed.", "The remaining notes are on the crystal's structure and ground state.", "In our tests on five chlorides and bromides, the gap in r²SCAN with a U was up to 1.5 eV too narrow. We have tested no fluoride, whose gap may be several eV too narrow.", "r²SCAN+U can choose the wrong magnetic order, or give one to a crystal that really has none."], "values": {"surface_energy_J_per_m2": 0.54, "ionisation_energy_eV": 6.66, "electron_affinity_eV": 1.94, "ionisation_energy_hse06_eV": 7.2, "electron_affinity_hse06_eV": 1.4, "gap_at_face_eV": 4.27, "filled_surface_states_above_valence_top_eV": 0.13, "empty_surface_states_below_conduction_bottom_eV": 0.32, "tensile_surface_stress_averaged_over_directions_N_per_m": 0.5, "outer_atoms_move_out_from_slab_middle_A": {"Cl": -0.05}, "moment_within_spheres_of_topmost_atoms_μB": {"Ni": 1.7}, "their_moment_within_spheres_in_the_crystal_μB": {"Ni": 1.72}}, "structure": {"cell": {"a": 7.619, "b": 5.788, "c": 8.814, "beta": 106.7}, "sites": [["Ba", "2e", 0.169, 0.25, 0.4113], ["Ba", "2e", 0.2065, 0.25, 0.9284], ["Ni", "2e", 0.6737, 0.25, 0.2665], ["Ni", "2e", 0.685, 0.25, 0.826], ["Cl", "2e", 0.6213, 0.25, 0.5321], ["F", "2e", 0.7464, 0.25, 0.0644], ["F", "4f", 0.127, 0.5094, 0.1579], ["F", "4f", 0.1398, 0.5037, 0.6558], ["F", "4f", 0.4938, 0.4978, 0.1738]], "relaxed_in": "r²SCAN+U (U = 2.4 eV on Ni)", "starting_structure": "a measured one from the Crystallography Open Database", "slab": {"atoms": 72, "thickness_A": 25.3, "surface_cell": {"a": 5.79, "b": 7.62, "gamma": 90.0}}}, "ground_state": {"method": "r²SCAN+U", "program": "dft", "energy_above_hull_meV_per_atom": 0, "magnetic_order": "ferrimagnetic"}, "notes_on_the_results": {"notes": ["The remaining notes are on the crystal's structure and ground state.", "Its opposed Ni moments are equal, as in an antiferromagnet, and it counts as ferrimagnetic only because no symmetry relates their sites."]}, "run_times": {"this_property": ["The learned potential PET-OMat, first guess at the structure, which DFT may not use (24 atoms): 14 s on 4 vCPUs (AMD EPYC).", "The learned potential PET-OMat, screening and relaxations of candidate slabs, 4 runs: from 87 s (at most 96 atoms, 1 face) to 9.5 min (at most 96 atoms, 14 faces) on 16 vCPUs, summing to 19 min.", "r²SCAN+U relaxation in a fixed cell, 6 runs (spin-polarised, cell with vacuum): from 40 s (48 atoms, 9 k-points, 6 steps) to 2.0 min (72 atoms, 6 k-points, 4 steps) on 16 vCPUs, summing to 7.8 min.", "r²SCAN+U single point, 12 runs (spin-polarised): from 9 s (24 atoms, 36 k-points) to 66 s (72 atoms, 9 k-points, cell with vacuum) on 16 vCPUs, summing to 5.9 min.", "r²SCAN+U single point with band energies, 3 runs (72 atoms, spin-polarised, cell with vacuum): from 1.9 min (12 k-points, bands at 22 k-points) to 3.3 min (9 k-points, bands at 20 k-points) on 16 vCPUs, summing to 7.5 min.", "r²SCAN+U single point with band energies, 2 runs (24 atoms, bands at 1 k-point, spin-polarised): 42 s (18 k-points) and 57 s (24 k-points) on 4 vCPUs (Intel Xeon).", "HSE06 single point with band energies (24 atoms, 18 k-points, bands at 2 k-points, spin-polarised): 79 s on 16 vCPUs (Intel Xeon).", "HSE06 single point, 3 runs (48 atoms, spin-polarised, cell with vacuum): from 2.2 min (4 k-points) to 2.4 min (6 k-points) on 16 vCPUs (AMD EPYC), summing to 7.0 min.", "Together these used 13 vCPU-hours.", "These runs were for 3 cuts of its faces together."]}}